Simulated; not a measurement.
{"formula": "BiNi2ScO6", "space_group": "R3", "property": "infrared spectrum", "method": {"name": "r²SCAN+U (U = 2.4 eV on Ni), from the harmonic vibrations at Γ and the Born charges, with those charges from Berry phases, and with the electronic permittivity in HSE06", "program": "dft", "known_error": "In our tests of r²SCAN on 200 measured infrared and Raman lines of 41 crystals, half of the frequencies were within 1.6% and nine in ten within 7%, soft ones worst, but no intensity was compared with a measurement; none of those tests was on a magnet."}, "notes": ["In our tests HSE06's electronic permittivity was 5% below the measured one in MnO, and 7 to 25% below PBEsol+U's in four oxides.", "By symmetry, the optical modes are 9A + 9E, seen in both Raman and infrared spectra.", "Only a few kinds of bond are examined in naming a mode's motion, so it may also stretch others.", "The lines are at their harmonic, transverse frequencies. Stability away from Γ wasn't calculated. Intensities are areas, averaged over directions and for a mole of the formula as it's written. A relative one has the largest as 100. Brackets give the direction of the field that is absorbed. Only the main shares of the kinetic energy are given.", "r²SCAN can greatly overstate the polar distortion of a salt of Pb or Bi, and the frequencies and the static permittivity may then be well off.", "The values leave out spin–orbit coupling.", "The remaining notes are on the crystal's structure and ground state.", "In our tests on oxides of divalent Mn or Ni, the gap in r²SCAN with a U was mostly too narrow, by up to 1.8 eV.", "r²SCAN+U can choose the wrong magnetic order, or give one to a crystal that really has none."], "caution": "Some of these results are doubtful; see the notes after them.", "values": {"infrared_active_lines": 18, "strongest_line_cm-1": 392, "its_intensity_km_per_mol": 1437, "total_intensity_km_per_mol": 7353, "highest_polar_longitudinal_frequency_cm-1": 650, "lines": [{"frequency_cm-1": 158, "symmetry": "A (∥ c)", "relative_intensity": 3, "raman_active": true, "kinetic_energy": "Ni 53%, Bi 33%"}, {"frequency_cm-1": 187, "symmetry": "E (⊥ c)", "relative_intensity": 6, "raman_active": true, "kinetic_energy": "Ni 46%, Bi 39%"}, {"frequency_cm-1": 220, "symmetry": "A (∥ c)", "relative_intensity": 6, "raman_active": true, "kinetic_energy": "Ni 58%, Sc 31%"}, {"frequency_cm-1": 231, "symmetry": "E (⊥ c)", "relative_intensity": 11, "raman_active": true, "kinetic_energy": "Ni 71%, Sc 22%"}, {"frequency_cm-1": 273, "symmetry": "E (⊥ c)", "relative_intensity": 3, "raman_active": true, "kinetic_energy": "O 39%, Sc 31%, Ni 26%"}, {"frequency_cm-1": 288, "symmetry": "E (⊥ c)", "relative_intensity": 15, "raman_active": true, "kinetic_energy": "O 74%"}, {"frequency_cm-1": 291, "symmetry": "A (∥ c)", "relative_intensity": 73, "raman_active": true, "kinetic_energy": "O 67%, Ni 19%"}, {"frequency_cm-1": 307, "symmetry": "A (∥ c)", "relative_intensity": 0, "raman_active": true, "kinetic_energy": "Ni 39%, Sc 33%, O 17%"}, {"frequency_cm-1": 328, "symmetry": "E (⊥ c)", "relative_intensity": 50, "raman_active": true, "kinetic_energy": "O 80%"}, {"frequency_cm-1": 381, "symmetry": "A (∥ c)", "relative_intensity": 2, "raman_active": true, "kinetic_energy": "O 92%"}, {"frequency_cm-1": 392, "symmetry": "E (⊥ c)", "relative_intensity": 100, "raman_active": true, "kinetic_energy": "O 88%", "motion": "stretches Ni–O"}, {"frequency_cm-1": 431, "symmetry": "A (∥ c)", "relative_intensity": 36, "raman_active": true, "kinetic_energy": "O 95%", "motion": "stretches Ni–O"}, {"frequency_cm-1": 431, "symmetry": "E (⊥ c)", "relative_intensity": 92, "raman_active": true, "kinetic_energy": "O 94%", "motion": "stretches Ni–O"}, {"frequency_cm-1": 501, "symmetry": "A (∥ c)", "relative_intensity": 30, "raman_active": true, "kinetic_energy": "O 97%", "motion": "stretches Ni–O and Sc–O"}, {"frequency_cm-1": 504, "symmetry": "E (⊥ c)", "relative_intensity": 30, "raman_active": true, "kinetic_energy": "O 96%", "motion": "stretches Sc–O"}, {"frequency_cm-1": 530, "symmetry": "A (∥ c)", "relative_intensity": 20, "raman_active": true, "kinetic_energy": "O 98%", "motion": "stretches Ni–O"}, {"frequency_cm-1": 575, "symmetry": "E (⊥ c)", "relative_intensity": 32, "raman_active": true, "kinetic_energy": "O 97%"}, {"frequency_cm-1": 625, "symmetry": "A (∥ c)", "relative_intensity": 1, "raman_active": true, "kinetic_energy": "O 100%", "motion": "stretches Sc–O"}]}, "structure": {"cell": {"a": 5.264, "c": 14.206}, "sites": [["Bi", "3a", 0, 0, 0], ["Ni", "3a", 0, 0, 0.2038], ["Ni", "3a", 0, 0, 0.7028], ["Sc", "3a", 0, 0, 0.4963], ["O", "9b", 0.0357, 0.6751, 0.7697], ["O", "9b", 0.0375, 0.3615, 0.2703]], "relaxed_in": "r²SCAN+U (U = 2.4 eV on Ni)", "starting_structure": "a calculated one from the Alexandria database"}, "ground_state": {"method": "r²SCAN+U", "program": "dft", "energy_above_hull_meV_per_atom": 7, "magnetic_order": "ferrimagnetic"}, "notes_on_the_results": {"notes": ["The second strongest line, at 431 cm⁻¹, is 92% as strong as the strongest, so a small error could make them change places.", "The Born charges, as means over directions and each element's atoms, are 4.76 for Bi, 1.91 for Ni, 4.29 for Sc and −2.15 for O. A line's dipole needn't follow from the mean Born charges, since their principal values run from −3.03 to −1.43 for O.", "The remaining notes are on the crystal's structure and ground state.", "Its opposed Ni moments are equal, as in an antiferromagnet, and it counts as ferrimagnetic only because no symmetry relates their sites."]}, "run_times": {"this_property": ["r²SCAN+U finite-difference Γ-point phonons with their ground state (10 atoms, 5×5×5 k-mesh, spin-polarised): 2.3 min on 16 vCPUs (Intel Xeon).", "r²SCAN+U single point with Berry-phase polarisation (10 atoms, 6×6×6 k-mesh, spin-polarised): 24 s on 4 vCPUs (Intel Xeon).", "r²SCAN+U single point with Berry-phase polarisation, 20 runs (10 atoms, 6×6×6 k-mesh, spin-polarised): 13 to 21 s each on 16 vCPUs (AMD EPYC), summing to 5.8 min.", "HSE06 single point (10 atoms, 50 k-points, spin-polarised): 23 s on 16 vCPUs (AMD EPYC).", "HSE06 DFPT permittivity and Born charges with their ground state (10 atoms, 50 k-points, further k-points of its own for the field's response, spin-polarised): 3.3 min on 16 vCPUs (AMD EPYC).", "Together these used 3.2 vCPU-hours."]}}